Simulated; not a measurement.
{"formula": "TaNb6Pt", "space_group": "Amm2", "property": "Bader charges", "method": {"name": "r²SCAN, with Bader's analysis of the density", "program": "our DFT code", "known_error": "In our tests on over 100 crystals, our DFT code's and VASP's mean charges of an element differed by 0.01 e in the median, and by about 0.3 e at most, in perchlorates, where our DFT code's match a calculation with all the electrons."}, "notes": ["Sites are numbered by element in the order of the structure's list, and are given only where an element's atoms differ by 0.05 e or more.", "A Bader charge is not an oxidation state: in a salt it's usually smaller, and in an alloy it also counts how the atoms share the space.", "Our own script averages the atoms' charges, and gives any maximum of the density on a bond between two like atoms of a non-metal or metalloid to those atoms.", "Electrons between the atoms, as in an electride, count as an atom's unless the density has a maximum there.", "The values leave out spin–orbit coupling."], "caution": "The crystal's structure or ground state is in some doubt; see the notes after the results.", "structure": {"cell": {"a": 4.551, "b": 9.388, "c": 6.537}, "sites": [["Ta", "2a", 0, 0, 0], ["Nb", "2a", 0, 0, 0.4883], ["Nb", "2b", 0.5, 0, 0.2465], ["Nb", "4d", 0, 0.2488, 0.7442], ["Nb", "4e", 0.5, 0.2487, 0.9953], ["Pt", "2b", 0.5, 0, 0.7463]], "relaxed_in": "r²SCAN", "starting_structure": "a calculated one from the Alexandria database"}, "values": {"mean_charges_e": {"Ta": 0.31, "Nb": 0.27, "Pt": -1.93}, "charges_of_unlike_sites_e": {"Nb1": 0.42, "Nb2": 0.08, "Nb3": 0.14, "Nb4": 0.42}, "mean_basin_volumes_Å3": {"Ta": 17.2, "Nb": 16.5, "Pt": 23.2}}, "ground_state": {"method": "r²SCAN", "program": "our DFT code", "energy_above_hull_meV_per_atom": 27, "magnetic_order": "none"}, "notes_on_the_results": {"notes": ["The remaining notes are on the crystal's structure and ground state.", "Another structure of this formula, one from Alexandria in space group Pm-3, lies 7 meV per atom below the crystal."]}, "run_times": {"this_property": ["Our DFT code, r²SCAN single point with Bader charges (8 atoms, 648 k-points): 48 s on 4 vCPUs (AMD EPYC)."]}}